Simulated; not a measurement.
{"formula": "Cu8Se3S3", "space_group": "R-3m", "property": "electric field gradients and quadrupole couplings", "method": {"name": "r²SCAN", "program": "dft", "known_error": "In our tests on 74 crystals, 83 quadrupole couplings of various elements lay typically 10% from the measured ones, and within 25% four times in five, though small ones can be far off."}, "notes": ["The gradients are for atoms at rest. Vzz is the tensor's principal value of largest size. A coupling is the size of eQVzz/h, for the isotope's tabulated quadrupole moment Q (Stone, IAEA, INDC(NDS)-0833, 2021). A site's number counts its element's sites in the structure's order."], "caution": "Some of these results are doubtful; see the notes after them.", "values": {"sites": {"Cu1": {"Vzz_1e21_V_per_m2": -3.62, "asymmetry": 0.0, "Vzz_axis": "along c (towards a neighbouring S)", "isotope": "63Cu", "quadrupole_coupling_size_MHz": 19.2, "highest_NQR_line_MHz": 9.62}, "Cu2": {"Vzz_1e21_V_per_m2": -3.27, "asymmetry": 0.41, "Vzz_axis": "towards a neighbouring S", "isotope": "63Cu", "quadrupole_coupling_size_MHz": 17.4, "highest_NQR_line_MHz": 8.94}, "Se": {"Vzz_1e21_V_per_m2": 18.0, "asymmetry": 0.21}, "S1": {"Vzz_1e21_V_per_m2": 6.08, "asymmetry": 0.0, "isotope": "33S", "quadrupole_coupling_size_MHz": 10.2, "highest_NQR_line_MHz": 5.1}, "S2": {"Vzz_1e21_V_per_m2": -0.28, "asymmetry": 0.0, "isotope": "33S", "quadrupole_coupling_size_MHz": 0.476, "highest_NQR_line_MHz": 0.238}}}, "structure": {"cell": {"a": 6.976, "c": 17.342}, "sites": [["Cu", "6c", 0, 0, 0.2475], ["Cu", "18h", 0.1564, 0.8436, 0.0782], ["Se", "9d", 0.5, 0, 0.5], ["S", "3a", 0, 0, 0], ["S", "6c", 0, 0, 0.3757]], "relaxed_in": "r²SCAN", "starting_structure": "a calculated one from the Alexandria database"}, "ground_state": {"method": "r²SCAN", "program": "dft", "energy_above_hull_meV_per_atom": 75, "magnetic_order": "none"}, "notes_on_the_results": {"notes": ["By Löwdin's projections, Cu1's d orbitals hold 9.71 electrons, and dxy + dx²−y² − (dxz + dyz)/2 − dz² is +0.07, with z along the axis of Vzz; Cu2's d orbitals hold 9.72 electrons, and dxy + dx²−y² − (dxz + dyz)/2 − dz² is +0.07, with z along the axis of Vzz. These counts move charge from anions to cations, so they compare only between sites with like neighbours, and to about 0.03 electron. A positive imbalance makes Vzz more positive, but uneven p orbitals, which aren't counted, often outweigh it.", "At Se, S1 and S2, a coarser mesh of k-points may change the gradient by up to a quarter, or by 0.04 × 10²¹ V/m² where it is small."]}, "run_times": {"this_property": ["r²SCAN single point with electric field gradients (14 atoms, 9×9×9 k-mesh): 9 s on 16 vCPUs (AMD EPYC).", "r²SCAN single point with electric field gradients (14 atoms, 7×7×7 k-mesh): 42 s on 4 vCPUs (Intel Xeon).", "r²SCAN single point (14 atoms, 7×7×7 k-mesh): 56 s on 4 vCPUs (Intel Xeon).", "Together these used 8.9 vCPU-minutes."]}}